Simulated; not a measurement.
{"formula": "Sc2Ag", "space_group": "Cmcm", "property": "Bader charges", "method": {"name": "r²SCAN, with Bader's analysis of the density", "program": "our DFT code", "known_error": "In our tests on over 100 crystals, our DFT code's and VASP's mean charges of an element differed by 0.01 e in the median, and by about 0.3 e at most, in perchlorates, where our DFT code's match a calculation with all the electrons."}, "notes": ["A Bader charge is not an oxidation state: in a salt it's usually smaller, and in an alloy it also counts how the atoms share the space.", "Our own script averages the atoms' charges, and gives any maximum of the density on a bond between two like atoms of a non-metal or metalloid to those atoms.", "Electrons between the atoms, as in an electride, count as an atom's unless the density has a maximum there."], "caution": "Some of these results are doubtful; see the notes after them.", "structure": {"cell": {"a": 3.404, "b": 15.415, "c": 4.915}, "sites": [["Sc", "4c", 0, 0.0844, 0.25], ["Sc", "4c", 0, 0.7754, 0.25], ["Ag", "4c", 0, 0.427, 0.25]], "relaxed_in": "r²SCAN", "starting_structure": "a calculated one from the Alexandria database"}, "values": {"mean_charges_e": {"Sc": null, "Ag": -1.81}, "mean_basin_volumes_Å3": {"Sc": 15.5, "Ag": 30.4}, "electrons_outside_the_atoms_per_formula_unit": null}, "ground_state": {"method": "r²SCAN", "program": "our DFT code", "energy_above_hull_meV_per_atom": 42, "magnetic_order": "none"}, "notes_on_the_results": {"notes": ["The density has maxima away from the nuclei, whose 0.40 electrons per formula unit belong to no atom.", "Some are so faint that a small change of the density could remove them. Sc has +1.10 e with them and about +0.90 without, so its charge is not settled.", "The basins leave out 5% of the cell, where the density is under 0.001 electrons per bohr³ or belongs to no atom.", "The remaining notes are on the crystal's structure and ground state.", "The crystal lies 42 meV per atom above another structure of this formula, one from Alexandria in space group Fd-3m."]}, "run_times": {"this_property": ["Our DFT code, r²SCAN single point with Bader charges (6 atoms, 750 k-points): 34 s on 4 vCPUs (Intel Xeon)."]}}